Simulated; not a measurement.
{"formula": "ReI3", "space_group": "P2_1/m", "property": "self-trapping of a carrier as a small polaron", "of": {"carrier": "electron"}, "method": {"name": "r²SCAN+rVV10 supercell at one k-point, searched from several distortions in PBEsol, with the carrier's self-interaction avoided by taking its energy from an orbital of the distorted, neutral cell and its forces from a run with a twentieth of it, and corrected for the cell's size", "program": "VASP 6.6.1, with our DFT code for the permittivities, and pydefect 0.10.1 for the correction", "known_error": "In 34 cases in oxides and halides, of which only three were free holes, it agreed with measurement on whether a carrier traps itself."}, "notes": ["A starting distortion around a single atom was calculated for Re, and for no other element.", "Only a few of the crystal's bonds and sites were distorted, so a trap elsewhere isn't ruled out.", "The values leave out spin–orbit coupling."], "caution": "The crystal's structure or ground state is in some doubt; see the notes after the results.", "structure": {"cell": {"a": 8.826, "b": 11.366, "c": 9.31, "beta": 109.68}, "sites": [["Re", "2e", 0.1743, 0.25, 0.364], ["Re", "4f", 0.1697, 0.1411, 0.1385], ["I", "2e", 0.1546, 0.25, 0.8694], ["I", "2e", 0.4613, 0.25, 0.5634], ["I", "2e", 0.8909, 0.25, 0.3932], ["I", "4f", 0.1535, 0.5907, 0.9832], ["I", "4f", 0.1719, 0.0082, 0.3868], ["I", "4f", 0.4758, 0.0899, 0.1947]], "relaxed_in": "r²SCAN+rVV10", "starting_structure": "a calculated one from the Materials Project"}, "values": {"trapping_energy_eV": 0.0}, "ground_state": {"method": "r²SCAN+rVV10", "program": "our DFT code", "energy_above_hull_meV_per_atom": 0, "magnetic_order": "none"}, "notes_on_the_results": {"notes": ["The supercell has 48 atoms, and its images lie 10.5 Å apart. In that cell, at one mean-value k-point, away from Γ, VASP relaxed four starting distortions with PBEsol, and then with r²SCAN+rVV10 the lowest that stayed localised and the likeliest that didn't. In r²SCAN+rVV10, at that k-point, the undistorted cell's lowest empty orbital is 82% on Re and 18% on I, counting only what lies within spheres about the atoms, which would miss much of it if it is s-like.", "No self-trapped electron was found. Held on and around one Re (one with 5 I and 2 Re neighbours), it costs 0.06 eV more than a free electron at the conduction-band bottom, and is on the verge of spreading out. So the trapping energy is given as 0, though that cost is within this method's error. A large polaron, wider than the cell, isn't ruled out.", "The remaining notes are on the crystal's structure and ground state.", "At its size, the gap in r²SCAN+rVV10 is typically 20 to 40% too narrow, by our tests, and can be under half the real one."]}, "run_times": {"this_property": ["Our DFT code, r²SCAN single point (24 atoms, 12 k-points): 35 s on 4 vCPUs (AMD EPYC).", "Our DFT code, r²SCAN single point (24 atoms, 48 k-points): 25 s on 16 vCPUs (AMD EPYC).", "Our DFT code, r²SCAN single point with band energies, 2 runs (24 atoms, 36 k-points): 25 s (bands at 15 k-points) and 80 s (bands at 71 k-points) on 16 vCPUs (AMD EPYC).", "Our DFT code, r²SCAN DFPT Γ-point phonons, permittivity and Born charges with their ground state (24 atoms, 36 k-points, further k-points of its own for the field's response): 5.8 min on 16 vCPUs (AMD EPYC).", "pydefect, finite-size charge corrections, 4 runs: 2 to 3 s each on 4 vCPUs (AMD EPYC), summing to 10 s."]}}